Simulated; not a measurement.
{"formula": "Ta2IrTe6", "space_group": "C2/m", "property": "plasma frequency and Fermi velocity", "method": {"name": "r²SCAN+rVV10", "program": "The DFT code and BoltzTraP2 26.3.1", "known_error": "In our tests on 28 metals, its plasma frequencies missed the measured ones by 13% in the median and were mostly too high, most of all in the magnets Fe and FeSn, at 1.7 and 2.6 times the measured."}, "notes": ["BoltzTraP2 interpolated the bands from 262 irreducible k-points. The sums over the Fermi surface are at 300 K, without spin–orbit coupling. The plasma frequency is Drude's, unscreened. All electrons are taken to have one mean free path λ, which isn't calculated. Correlations that make electrons heavier are left out."], "structure": {"cell": {"a": 15.069, "b": 3.637, "c": 9.053, "beta": 105.01}, "sites": [["Ir", "2a", 0, 0, 0], ["Ta", "4i", 0.3159, 0, 0.621], ["Te", "4i", 0.1282, 0, 0.5692], ["Te", "4i", 0.1796, 0, 0.133], ["Te", "4i", 0.4948, 0, 0.2085]], "relaxed_in": "r²SCAN+rVV10", "starting_structure": "a calculated one from the Alexandria database"}, "values": {"plasma_frequency_eV": 2.81, "rms_fermi_velocity_1e5_m_per_s": 4.29, "resistivity_times_mean_free_path_1e-16_ohm_m2": 28.0, "lowest_plasma_frequency_eV": 1.66, "highest_plasma_frequency_eV": 4.0, "resistivity_times_mean_free_path_along_best_axis_1e-16_ohm_m2": 14.1, "resistivity_times_mean_free_path_along_worst_axis_1e-16_ohm_m2": 75.6}, "ground_state": {"method": "r²SCAN+rVV10", "program": "dft", "energy_above_hull_meV_per_atom": 87, "magnetic_order": "none"}, "notes_on_the_results": {"notes": ["The plasma frequency is 4.00 eV along b, 2.20 at 6° from the normal to the ab plane and 1.66 at 6° from a, with a root mean square of 2.81. On their own k-mesh, these sums have 0.44 states per eV and atom at the Fermi level.", "The resistivity times λ is 14.1 × 10⁻¹⁶ Ω m² along b, 43.0 at 7° from the normal to the ab plane and 75.6 at 7° from a, with a harmonic mean of 28.0."]}, "run_times": {"this_property": ["r²SCAN+rVV10 single point with band energies, 3 runs (9 atoms, 240 k-points): from 15 s (bands at 104 k-points) to 64 s (bands at 262 k-points) on 16 vCPUs, summing to 2.0 min.", "BoltzTraP2, band interpolation and Boltzmann transport, 2 runs (9 atoms, 5 bands): 3 s (104 irreducible k-points) and 3 s (262 irreducible k-points) on 4 vCPUs.", "Together these used 32 vCPU-minutes."]}}